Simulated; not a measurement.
{"formula": "CsSbClF3", "space_group": "I-42m", "property": "electronic permittivity and Born charges", "method": {"name": "HSE06 perturbation theory, with the ions held, on the structure from r²SCAN", "program": "dft", "known_error": "In our tests of HSE06 on 19 crystals without moments, the electronic permittivity was typically 2% from the measured one, and at worst 35% too low."}, "notes": ["The indices and the reflectance, at normal incidence, hold well below the gap and above the vibrations, and the polarisability is by Clausius and Mossotti's relation. A single permittivity is a mean over directions, and the single index and the reflectance follow from the mean electronic permittivity. The principal indices are listed lowest first, and the birefringence is their spread.", "Tensors have x along a and y in the plane of a and b, and a Born tensor is that of the atom at its site's listed position, with a row for each direction of the field. An element's sites are numbered in the structure's order.", "The structure's stability wasn't tested in HSE06.", "The values leave out spin–orbit coupling.", "The remaining notes are on the crystal's structure and ground state.", "The gap of a halide in r²SCAN is typically 25 to 35% too narrow, by our tests.", "With spin–orbit coupling a gap in r²SCAN is usually too narrow, so it needn't be nearer the real one than the gap without."], "values": {"electronic_permittivity": 2.66, "refractive_index": 1.63, "principal_refractive_indices": [1.514, 1.689, 1.689], "birefringence": 0.175, "reflectance_below_the_gap": 0.058, "electronic_polarisability_Å3_per_formula_unit": 12.2, "electronic_permittivity_tensor": [[2.85, 0, 0], [0, 2.85, 0], [0, 0, 2.29]], "born_charges_e": [{"site": "Cs1", "mean": 1.3, "tensor": [[1.22, -0.08, 0], [0.08, 1.22, 0], [0, 0, 1.48]]}, {"site": "Cs2", "mean": 1.32, "tensor": [[1.3, -0.03, 0], [-0.03, 1.3, 0], [0, 0, 1.38]]}, {"site": "Sb", "mean": 3.8, "tensor": [[4.31, -0.18, 0.68], [-0.18, 4.31, 0.68], [0.29, 0.29, 2.76]]}, {"site": "Cl", "mean": -1.45, "tensor": [[-0.79, 0, 0], [0, -2.72, 0.33], [0, 0.31, -0.83]]}, {"site": "F1", "mean": -1.04, "tensor": [[-0.86, -0.09, -0.24], [-0.09, -0.86, -0.24], [-0.21, -0.21, -1.38]]}, {"site": "F2", "mean": -1.31, "tensor": [[-2.29, 0.07, -0.82], [0.04, -0.66, -0.08], [-0.35, -0.01, -0.99]]}]}, "structure": {"cell": {"a": 9.898, "c": 11.705}, "sites": [["Cs", "4d", 0, 0.5, 0.25], ["Cs", "4e", 0, 0, 0.1964], ["Sb", "8i", 0.2105, 0.2105, 0.459], ["Cl", "8f", 0.2912, 0, 0], ["F", "8i", 0.2209, 0.2209, 0.8148], ["F", "16j", 0.0316, 0.2243, 0.3829]], "relaxed_in": "r²SCAN", "starting_structure": "a measured one from the Crystallography Open Database"}, "ground_state": {"method": "r²SCAN", "program": "dft", "energy_above_hull_meV_per_atom": 0, "magnetic_order": "none"}, "run_times": {"this_property": ["HSE06 single point (24 atoms, 2×2×2 k-mesh): 33 s on 16 vCPUs (Intel Xeon).", "HSE06 DFPT permittivity and Born charges with their ground state (24 atoms, 2×2×2 k-mesh, further k-points of its own for the field's response): 73 s on 32 vCPUs (Intel Xeon).", "Together these used 48 vCPU-minutes."]}}